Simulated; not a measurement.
{"formula": "Ba2Np2O7", "space_group": "Imma", "property": "magnetic ordering temperature, exchange couplings and magnons", "method": {"name": "r²SCAN+U (U = 1 eV on Np) fit to collinear orders' energies, with a classical Monte Carlo", "program": "The DFT code and UppASD 6.0.2", "known_error": "Our tests had too few crystals with such spins to give its error."}, "notes": ["The couplings are from the energies of collinear orders, with the relaxed crystal held. 25 runs were made, in cells of up to 44 atoms. The k-meshes have 15 to 27 points.", "The Curie–Weiss temperature is much rougher than an ordering temperature, and can have the wrong sign where couplings compete.", "With the same couplings, quantum spins S would have mean-field and Curie–Weiss temperatures (S + 1)/S times as large as these classical ones.", "With a U the couplings and magnons may still be too strong. Classical spins order too low, which can hide that in the temperature.", "An element's sites are numbered as they come in the structure.", "The remaining notes are on the crystal's structure and ground state.", "The ground state's moments on neptunium are the spins alone, without the orbital moments that spin–orbit coupling brings. The real moments on neptunium, and their order, may be quite different, or they may vanish.", "With spin–orbit coupling a gap in r²SCAN+U is usually too narrow, so it needn't be nearer the real one than the gap without.", "r²SCAN+U can choose the wrong magnetic order, or give one to a crystal that really has none."], "structure": {"cell": {"a": 8.194, "b": 11.28, "c": 8.144}, "sites": [["Ba", "4a", 0, 0, 0], ["Ba", "4c", 0.25, 0.25, 0.25], ["Np", "4b", 0, 0, 0.5], ["Np", "4d", 0.25, 0.25, 0.75], ["O", "4e", 0, 0.25, 0.8416], ["O", "8h", 0, 0.0923, 0.2882], ["O", "16j", 0.2072, 0.1205, 0.5639]], "relaxed_in": "r²SCAN+U (U = 1 eV on Np)", "starting_structure": "a guess, made by putting other elements into another crystal's structure, and relaxing or resizing it with learned potentials"}, "values": {"curie_temperature_K": null}, "ground_state": {"method": "r²SCAN+U", "program": "dft", "energy_above_hull_meV_per_atom": 15, "magnetic_order": "ferromagnetic"}, "notes_on_the_results": {"notes": ["Because of the f moments of Np, none of the figures below is given as a value.", "They are fitted to E = −Σ J e·e over pairs of unit vectors, so a positive J favours parallel spins. There are 15 couplings, out to 8.2 Å, which take in those of longer bonds. Of the couplings, 6 are too small to tell from none, and taken as none. The fit misses the energies by 0.02 meV per spin, where those energies span 9.8 meV per spin. The spins are Np1 2.0 and Np2 2.0 μB, by the orders' net moments. Spin–orbit coupling is left out, and the functional describes the f moments of Np badly, so what follows may be far from the truth.", "The chief couplings in meV, each with the first atom's number of such neighbours: Np1–Np2 +2.37 (4 at 4.04 Å), +0.08 (4 at 7.06 Å); Np2–Np2 −1.21 (2 at 4.10 Å), −0.08 (4 at 6.96 Å), +0.17 (4 at 8.07 Å); Np1–Np1 +0.03 (2 at 5.64 Å), +0.02 (4 at 5.78 Å), +0.04 (4 at 8.07 Å), −0.08 (2 at 8.14 Å).", "All of one atom's couplings add up to: Np1 +9.97, Np2 +7.74 meV.", "In the model this order is stable against every small turn, so no spiral, canting or other order lies lower.", "In a classical Monte Carlo (UppASD) it orders at 21 K, against 35 K in mean field. The Curie–Weiss temperature is +34 K for these classical spins.", "Magnons, by UppASD's linear spin-wave theory without anisotropy: their band is 20 meV wide, and the stiffness D of ħω = Dq² is 26 meV Å², the geometric mean of three principal values that run from 20 to 44. That is an exchange stiffness A of 0.22 pJ/m.", "The remaining notes are on the crystal's structure and ground state.", "The gap depends on the magnetic order: on the k-points of the final runs in r²SCAN+U, an order with opposed spins at +2.1 meV per Np has a gap about 0.3 eV wider than the given order's."]}, "run_times": {"this_property": ["r²SCAN+U single point, 21 runs (spin-polarised): from 68 s (22 atoms, 3×3×3 k-mesh) to 5.0 min (44 atoms, 15 k-points) on 16 vCPUs, summing to 44 min.", "r²SCAN+U single point, 4 runs (22 atoms, 3×3×3 k-mesh, spin-polarised): 92 s to 3.2 min each on 4 vCPUs (Intel Xeon), summing to 8.8 min.", "UppASD, classical Heisenberg Monte Carlo temperature scan with the model's ground state and spin waves (4 spins and 38 couplings per cell, supercells of some thousands of spins): 16 s on 16 vCPUs (AMD EPYC).", "Together these used 12 vCPU-hours."]}}